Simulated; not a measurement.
{"fragment": "Mo((CH3)3CN)(N(CH3)2)", "formula": "MoC6H15N2", "face": "Mo(321)", "about": "Part of a network of reactions for the thermal atomic layer deposition of Mo on itself. The slab was cut from the crystal at rev-vdW-DF2's lattice (a = 3.149 Å), and is 8.2 Å thick, with its lowest 45% of atoms held. It has narrow (110) terraces, between close-packed steps. In rev-vdW-DF2's tests of this slab with Cl, CO and an adatom, a finer k-mesh than the energies' moved an energy of adsorption by up to 0.02 eV (0.9%), a wider cell (where the site was the same) by 0.010 eV (0.5%), and more held layers by 0.007 eV (0.4%), where the percentages are of those energies' mean size.", "method": "Plane-wave PAW DFT. rev-vdW-DF2 made the structures and vibrations, from starts that learned potentials proposed, and r²SCAN+rVV10, optB88-vdW and RPBE are single points on those structures. optB88-vdW is close kin to rev-vdW-DF2, so their agreement shows little, and RPBE has no dispersion, so it binds large fragments too weakly. A star marks what is adsorbed. Each fragment is alone in its cell on a clean face, where a film that grows is crowded and rough. Energies are electronic, with no zero-point energy unless they say so. The slab is Mo66, with its lowest 30 atoms held, in a cell of 1.11 nm² by 27.5 Å, with a dipole correction. Its k-mesh is 2×2 shifted for structures and 3×3 for energies, which are extrapolated from a Gaussian smearing of 0.2 eV. Each energy had a search for lower electronic states. rev-vdW-DF2's also tested for a magnet, and the other methods have spin only where it found one. Free molecules and solids were relaxed in rev-vdW-DF2 too, in cells and meshes of their own, and each method has one cutoff for them and the slab. Atoms count as bonded within 1.22 times the sum of their covalent radii plus 0.1 Å, and hollows of different stacking aren't told apart. Wavenumbers are with the slab held still, so by the reduced mass the stretch of a bond to one of its atoms is too low, by up to about half where that atom is much the lighter.", "search": "The learned potential PET-MAD relaxed 112 starts, which were made by docking it at random sites. It then tried 96 changes to the lowest. Another learned potential relaxed 144 more starts. DFT relaxed 5 of the proposed structures.", "known_errors": ["Against 9 binding energies of H, O and small molecules on Ru, Rh and Ir, derived from measurements, the mean absolute error was 0.33 eV (29% of the mean size) in rev-vdW-DF2, 0.49 (43%) in r²SCAN+rVV10, 0.33 (29%) in optB88-vdW and 0.29 (25%) in RPBE. In rev-vdW-DF2, all of them were too strong. RPBE's error is mostly that of NH₃ and two alkanes, which it binds too weakly or not at all. In rev-vdW-DF2, 7 differences between them of over 0.2 eV (0.61 on average) were 25% off, and 100% had the right sign. So rev-vdW-DF2 missed our pass mark (0.2 eV and 25%, with differences under 50% off and 85% right in sign). Trends between faces are barely tested. No measured case had a halogen, a precursor or a large ligand, or was on Mo or a compound.", "In all 26 whole reactions that were checked against tabulated enthalpies (of metal halides, carbonyls and RuO₄), all four methods put the way from the gaseous precursor to the film too far uphill, by a mean 1.6 to 1.9 eV a molecule (47% to 57% of the mean size). Their spread doesn't show this error, and how it's shared among the steps is unknown.", "A random 75 early fragments were searched again, about three times as hard and from another seed. In rev-vdW-DF2 that found a state over 0.1 eV lower (3% of a mean formation energy) in 6 of them, by at most 0.8 eV. The larger ones among them had had about 50 to 65 starts on PET-MAD, where later ones have 112."], "formation_energy_eV": {"reaction": "Mo(solid) + 6 CH4(g) + 2 NH3(g) → Mo((CH3)3CN)(N(CH3)2)* + 7.5 H2(g)", "rev-vdW-DF2": 1.64, "r²SCAN+rVV10": 1.9, "optB88-vdW": 1.52, "RPBE": 4.71, "range": "3.19 eV, 131% of their mean size (0.38 eV without RPBE)", "signs": "agree"}, "in_rev-vdW-DF2": {"bonded": "Mo to 6 Mo; N to 3 Mo; N to 1 Mo", "bonds_to_the_slab_Å": {"Mo1–Mo(s)": [2.5, 2.53, 2.62, 2.92, 3.01, 3.14], "N15–Mo(s)": [2.07, 2.12, 2.19], "N20–Mo(s)": [2.17]}, "own_bonds_Å": {"C2–C6": 1.53, "Mo1–C7": 2.66, "C6–C7": 1.54, "C6–C11": 1.54, "C6–N15": 1.48, "Mo1–N20": 2.23, "C16–N20": 1.46, "N20–C21": 1.47}, "bader_charge_e": -1.22, "bader_charges_e": {"Mo1": 0.31, "C2": 0.01, "C6": 0.36, "C7": -0.05, "C11": 0.01, "N15": -1.22, "C16": 0.25, "N20": -1.1, "C21": 0.31}, "work_function_eV": {"clean": 4.45, "with_it": 3.46}, "d_band_centre_of_the_bonded_atoms_when_clean_eV": -0.18, "largest_move_of_a_slab_atom_Å": 0.14, "wavenumbers_cm-1": "58 63 86 98 112 114 145 147 174 203 218 221 237 249 253 257 277 298 331 365 386 430 474 485 502 545 762 873 899 900 919 951 981 1004 1023 1055 1105 1108 1142 1177 1183 1209 1271 1336 1339 1358 1385 1389 1410 1418 1419 1422 1433 1435 1439 1442 1477 2710 2740 2781 2787 2865 2872 2907 2912 2913 2975 2976 2977 2981 2994 3004", "poses_and_their_eV_above_it_on_the_structures_mesh": [["Mo to 6 Mo; N to 3 Mo; N to 1 Mo", 0.0], ["Mo to 6 Mo; N to 2 Mo; N to 1 Mo", 0.08], ["Mo to 6 Mo; N to 3 Mo; N to 1 Mo", 0.37]], "structure_Å": "Mo1 0.00 0.00 0.76; C2 -0.31 3.97 3.10; H3 -1.23 3.75 2.54; H4 -0.49 3.76 4.17; H5 -0.09 5.04 2.99; C6 0.86 3.13 2.57; C7 0.53 1.64 2.79; H8 1.33 1.01 2.32; H9 0.49 1.37 3.86; H10 -0.49 1.44 2.37; C11 2.15 3.47 3.34; H12 2.02 3.30 4.43; H13 2.41 4.53 3.19; H14 2.99 2.85 2.99; N15 1.08 3.41 1.14; C16 0.93 -2.63 2.38; H17 0.63 -3.69 2.59; H18 1.70 -2.59 1.57; H19 1.46 -2.28 3.29; N20 -0.23 -1.80 2.05; C21 -1.14 -1.75 3.19; H22 -2.02 -1.13 2.95; H23 -0.63 -1.31 4.08; H24 -1.50 -2.76 3.47; Mo(s) -1.03 0.30 -1.49; Mo(s) 0.98 -1.62 -1.47; Mo(s) 1.94 0.73 -0.70; Mo(s) -0.05 2.68 -0.60; Mo(s) -3.01 -0.50 -0.01; Mo(s) -1.00 -2.33 0.09; Mo(s) 0.88 5.16 0.06; Mo(s) 2.86 3.11 0.03"}, "notes_on_the_results": {"doubts": ["It has a ligand that touches its Mo only by another atom than the usual N, which is 3.60 Å away."]}, "run_times": ["a search for a fragment's poses with the learned potential PET-MAD (90 atoms): 854 s on 16 vCPUs (Intel Xeon).", "relaxations with a learned potential, and not DFT (90 atoms): 24 s on one shared H100.", "rev-vdW-DF2 relaxation of a slab, 6 runs (66 to 90 atoms): 29 to 812 s each on 16 vCPUs (AMD EPYC, Intel Xeon).", "rev-vdW-DF2 single point on a slab, with a search for lower electronic states, 4 runs (66 to 90 atoms): 27 to 594 s each on 16 vCPUs (AMD EPYC, Intel Xeon).", "r²SCAN+rVV10 single point on a slab, with a search for lower electronic states, 2 runs (66 to 90 atoms): 185 to 210 s each on 16 vCPUs (AMD EPYC).", "optB88-vdW single point on a slab, with a search for lower electronic states, 2 runs (66 to 90 atoms): 40 to 177 s each on 16 vCPUs (AMD EPYC, Intel Xeon).", "RPBE single point on a slab, with a search for lower electronic states, 2 runs (66 to 90 atoms): 35 to 97 s each on 16 vCPUs (AMD EPYC, Intel Xeon).", "rev-vdW-DF2 force constants of an adsorbate by finite differences in the DFT code, 4 runs (90 atoms): 702 to 1,884 s each on 16 vCPUs (AMD EPYC, Intel Xeon)."]}